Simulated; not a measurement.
{"formula": "Bi3InO6", "space_group": "R-3", "property": "point defect", "of": {"defect": "F on O's site", "site": ["O", "18f", 0.0562, 0.2017, 0.3936]}, "method": {"name": "r²SCAN supercell at one k-point, searched from several starting structures in PBEsol, corrected for its size, and set against HSE06's band edges", "program": "VASP 6.6.1, with our DFT code for the band edges and the permittivity, and pydefect 0.10.1 for the correction", "known_error": "Twenty donors' levels were 0.15 eV from measured ones on average, but the seven deeper than 0.1 eV were 0.4 off and the worst 1.4; formation energies were 0.5 eV off for Schottky and Frenkel pairs, nearly all in halides, and a like calculation of neutral oxygen vacancies was 0.8 eV off."}, "notes": ["The remaining notes are on the crystal's structure and ground state.", "With spin–orbit coupling a gap in r²SCAN is usually too narrow, so it needn't be nearer the real one than the gap without."], "caution": "Some of these results are doubtful; see the notes after them.", "structure": {"cell": {"a": 10.327, "c": 10.749}, "sites": [["Bi", "18f", 0.05, 0.2571, 0.2031], ["In", "3a", 0, 0, 0], ["In", "3b", 0, 0, 0.5], ["O", "18f", 0.0202, 0.1725, 0.8715], ["O", "18f", 0.0562, 0.2017, 0.3936]], "relaxed_in": "r²SCAN", "starting_structure": "a calculated one from the Alexandria database"}, "values": {"host_band_gap_eV": 3.38, "stable_charges": [1, -1], "transition_levels": [{"charges": "+1/-1", "above_valence_band_eV": 2.63, "below_conduction_band_eV": 0.75}], "formation_energy_with_fermi_level_at_valence_band_top_eV": {"+1": -1.65, "-1": 3.62}, "formation_energy_with_fermi_level_in_mid_gap_eV": 0.05, "growth_for_these_energies": {"favours_the_defect": "most", "chemical_potentials_from_elements_at_0_K_eV": {"F": -3.69, "O": -2.14}, "in_equilibrium_with": ["the phases into which the crystal would decompose, in its place", "elemental Bi", "solid Bi₂O₃ from the Materials Project", "solid BiOF from the Materials Project"]}}, "ground_state": {"method": "r²SCAN", "program": "our DFT code", "energy_above_hull_meV_per_atom": 59, "magnetic_order": "none"}, "notes_on_the_results": {"notes": ["Charges from +1 to −1 were calculated, in a supercell of 60 atoms whose images lie 10.3 Å apart. There, at one mean-value k-point, away from Γ, VASP relaxed 13 defect structures with PBEsol, and then, with r²SCAN, the best at each charge that the defect held. A relaxation stops, often at its first step in the second functional, once it is predicted to gain under 4 meV more in the first or 8 meV in the second, and that gain is counted. One that runs out of steps may have up to 50 meV left. The size correction (after Kumagai and Oba) uses a static permittivity of 15 to 28 by axis. Of two sites it is on the one that is lowest at a charge of +1, by 0.01 eV in PBEsol. Its other charges were started only there, and on another site its levels may differ.", "Aligned by the mean electrostatic potential, HSE06's valence-band top lies 0.45 eV below r²SCAN's, and its conduction-band bottom 0.21 eV above r²SCAN's, whose gap is 2.72 eV with the supercell's settings. These values leave out spin–orbit coupling, which narrows the ground state's gap by 0.23 eV. Unless it is said below, a deep level stays put while those edges move, so its depth changes by that edge's shift.", "The level (+1/−1) takes more than one electron at once (negative U), and there the charge 0 lies 0.21 eV higher with its electron self-trapped (and its self-interaction taken out).", "At a charge of +1, it has 1 In at 2.22 Å and 2 Bi at 2.39 to 2.60 Å, where O had 2 Bi at 2.14 to 2.37 Å and 1 In at 2.19 Å. At a charge of −1, it has 4 Bi at 2.36 to 2.80 Å and 5 O at 2.58 to 2.85 Å, where O had 3 Bi at 2.14 to 2.86 Å and 1 In at 2.19 Å (of which 1 Bi is now 4.86 Å away and 1 In is now 3.12 Å away), and lies 2.5 Å off the site.", "These energies put the crystal 59 meV per atom above its competing phases of other formulas, so it is taken as level with them, which narrows the chemical potentials' range or fixes them.", "The following capture's numbers are only for information, and aren't settled, since one of its two states is never stable. At a charge of 0 the defect can capture a hole from the valence-band top, which frees 2.84 eV. The atoms then move, by 5.3 amu^½ Å in mass-weighted distance, and give 1.13 eV to phonons, so the emission peaks at 1.71 eV. Of that relaxation, 0.27 eV is the correction for the cell's size, mostly for the ions' polarisation beyond it. The motion and its forces are only those within the cell. By the forces that set off that motion, the phonons' mean energy is 36 meV, and so the Huang–Rhys factor is 32. That makes the band 0.47 eV wide at half its height in the cold, and 0.61 eV at 300 K. The two states' parabolas cross 0.65 eV up, which is the classical barrier to capture without light. Any error in HSE06's gap passes into these energies. This capture is at the level (+1/0), 2.84 eV above the valence-band top and 0.55 eV below the conduction-band bottom. That isn't among the levels above, since the state at a charge of 0 misses being stable by 0.21 eV where it comes nearest. In that state the electron traps itself. 52% of its orbital is on one Bi. The Bi's 5 bonds to O, of 2.17 to 2.67 Å, change by between −0.19 and +0.47 Å, and its bond to F, of 2.39 Å, lengthens by 0.11 Å. The Bi moves 0.27 Å relative to those neighbours.", "With the Fermi level at the valence-band top, the formation energy is 1.19 eV at a charge of 0. By these runs that charge is never stable.", "F₂ and O₂ are taken as no richer than at 1000 K and 1 bar, and all else is at 0 K. With the Fermi level less than 1.65 eV above the valence-band top its energy is below zero, so it would form until it had pushed the Fermi level back. No growth is in equilibrium with so unstable a crystal. Its own atoms' chemical potentials are on average 0.06 eV higher than those that are used, and one element's may be many times that, which would shift the formation energies, but not the levels.", "At a charge of −1 it has moved so far that it is really an interstitial beside a vacancy. Only the nearest neighbours are listed, so longer bonds may be left out. In such a compound of Bi, HSE06's gap may be too wide as well as too narrow, and the levels' depths err with it. The edges' error also passes into the formation energies of charged states, and of those with a shallow or localised carrier.", "The remaining notes are on the crystal's structure and ground state.", "Without spin–orbit coupling, a wide gap in r²SCAN of an oxide of Bi is typically within about 10% of the measured edge of absorption."]}, "run_times": {"this_property": ["Our DFT code, r²SCAN single point (20 atoms, 54 k-points): 14 s on 4 vCPUs (Intel Xeon Platinum 8488C).", "Our DFT code, HSE06 single point with band energies (20 atoms, 54 k-points, bands at 3 k-points): 2.9 min on 16 vCPUs (AMD EPYC).", "Our DFT code, r²SCAN single point with band energies (20 atoms, 81 k-points, bands at 4 k-points): 11 s on 4 vCPUs (Intel Xeon 6975P-C).", "Our DFT code, r²SCAN DFPT Γ-point phonons, permittivity and Born charges with their ground state (20 atoms, 54 k-points, further k-points of its own for the field's response): 74 s on 16 vCPUs (AMD EPYC).", "pydefect, finite-size charge corrections, 16 runs: 2 to 4 s each on 4 vCPUs, summing to 40 s.", "Its runs, timed or not, include those on the perfect crystal, and any on an element, but not those behind its hull of competing phases."]}}